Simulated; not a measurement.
{"formula": "FeOF", "space_group": "P2_1/c", "property": "magnetic ground state among collinear orders", "method": {"name": "r²SCAN+U (U = 2.5 eV on Fe)", "program": "dft", "known_error": "On oxides and halides with a U in our tests, it told rightly whether a magnet has a net moment or is an antiferromagnet in 158 of 184, missed measured ordered moments by 0.3 μB on average, and gave an order to 10 of 11 that really have none. Its competing phases and elements may have used any of our builds. Put on one zero, their energies agreed within 0.13 meV per atom in nine of ten, but about one magnetic run in fifty ended in another state."}, "notes": ["The moments are spins alone, and a site's is that within a sphere whose radius is about 0.4 of its atom's shortest bond.", "In our tests on oxides, the gap in r²SCAN with a U missed measured ones by 0.5 eV on average, and was about as often too wide as too narrow."], "caution": "Some of these results are doubtful; see the notes after them.", "values": {"magnetic_order": "antiferromagnetic", "kind_of_order_is_decided_in_this_method": true, "net_moment_μB_per_formula_unit": 0.0, "site_moments_μB": {"Fe": [3.84, -3.84], "O": [0.11, -0.11], "F": [0.06, -0.06]}, "list_of_orders": [{"order": "the ground state's order (spins opposed in none of the Fe–Fe pairs at 2.88 Å, none at 3.27 Å, all at 3.42 Å, all at 3.56 Å and all at 3.91 Å)", "energy_meV_per_magnetic_atom": -231}, {"order": "spins opposed in none of the Fe–Fe pairs at 2.88 Å, all at 3.27 Å, all at 3.42 Å, all at 3.56 Å and none at 3.91 Å", "energy_meV_per_magnetic_atom": -228}, {"order": "spins opposed in all of the Fe–Fe pairs at 2.88 Å, none at 3.27 Å, none at 3.42 Å, all at 3.56 Å and all at 3.91 Å", "energy_meV_per_magnetic_atom": -151}, {"order": "spins opposed in all of the Fe–Fe pairs at 2.88 Å, all at 3.27 Å, none at 3.42 Å, all at 3.56 Å and none at 3.91 Å", "energy_meV_per_magnetic_atom": -147}, {"order": "parallel spins", "energy_meV_per_magnetic_atom": 0}]}, "structure": {"cell": {"a": 5.578, "b": 4.687, "c": 5.603, "beta": 114.2}, "sites": [["Fe", "4e", 0.2191, 0.0238, 0.2473], ["O", "4e", 0.0999, 0.1964, 0.908], ["F", "4e", 0.4055, 0.693, 0.1038]], "relaxed_in": "r²SCAN+U (U = 2.5 eV on Fe)", "starting_structure": "a calculated one from the Materials Project"}, "ground_state": {"method": "r²SCAN+U", "program": "dft", "energy_above_hull_meV_per_atom": 10}, "notes_on_the_results": {"notes": ["By their coarse meshes of k-points, the list's energies can be several meV off.", "Another structure of this formula, one from the Materials Project in space group P4_2/m, lies 8 meV per atom below the crystal.", "Spins are parallel out to 3.26 Å, and opposed in all of the Fe–Fe pairs at 3.40 Å and in all at 3.51 Å. The spins form alternating (1 0 −1) layers, 2.3 Å apart.", "This is the lowest state found from 15 collinear starts. The list's distances and energies, per Fe, are from rougher runs with fewer k-points, on the structure relaxed from parallel spins. With the two compared states relaxed and with the full k-points, this state lies 246 meV per Fe below parallel spins. The list leaves out further states, from −132 up."]}}